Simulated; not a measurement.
{"formula": "GaP", "space_group": "F-43m", "property": "dielectric response", "method": {"name": "r²SCAN perturbation theory, at 0 K", "program": "dft", "known_error": "In our tests against measurements, in r²SCAN, electronic permittivities of main-group and closed-shell compounds were typically 4% too high (65 crystals), and static ones under 20 were 4% off (85, mostly measured at room temperature)."}, "notes": ["The indices and the reflectance, at normal incidence, hold well below the gap and above the vibrations, and the polarisability is by Clausius and Mossotti's relation.", "The listed frequencies are harmonic, at Γ and transverse, with each degenerate set given once. Stability away from Γ wasn't calculated.", "The static permittivity is for a cell that keeps its shape, so it leaves out any part from a piezoelectric strain.", "The remaining notes are on the crystal's structure and ground state.", "The gap in r²SCAN is typically 20 to 30% too narrow, by our tests."], "values": {"static_permittivity": 11.4, "electronic_permittivity": 9.36, "ionic_permittivity": 2.02, "refractive_index": 3.06, "principal_refractive_indices": [3.06, 3.06, 3.06], "birefringence": 0.0, "reflectance_below_the_gap": 0.257, "electronic_polarisability_Å3_per_formula_unit": 7.12, "static_permittivity_tensor": [[11.4, 0, 0], [0, 11.4, 0], [0, 0, 11.4]], "electronic_permittivity_tensor": [[9.36, 0, 0], [0, 9.36, 0], [0, 0, 9.36]], "born_charges_e": [{"site": "Ga", "mean": 2.15}, {"site": "P", "mean": -2.15}], "infrared_active_frequencies_cm-1": [360], "permittivity_that_each_adds": [2.02], "other_optical_frequencies_cm-1": [], "highest_polar_longitudinal_frequency_cm-1": 397}, "measured": ["The measured highest Raman-active phonon that isn't an LO mode is 367 cm⁻¹, at 300 K, by Raman scattering (quoted by Samarasingha and Zollner, arXiv:2105.06662, 2021).", "The measured static permittivity is 10.97, at 300 K, by infrared ellipsometry, on a single crystal (Samarasingha and Zollner, arXiv:2105.06662, 2021).", "The measured electronic permittivity is 9.11, at 300 K (quoted by Skelton et al., arXiv:2005.00277, 2020).", "The measured refractive index is 3.014, for light of 4,000 nm, by minimum deviation in a prism, on a single crystal (Bond, Journal of Applied Physics, 1965).", "A measured frequency includes anharmonicity, which a harmonic one leaves out, and a mode that the measurement doesn't see can lie higher.", "A static permittivity can change greatly with temperature where a phonon is soft.", "An index that is measured with visible or near-infrared light lies above its long-wavelength limit, and the more so the nearer the light is to the gap.", "Measured: electronic permittivity 9.091.", "Measured: electronic permittivity 9.08.", "Measured: electronic permittivity 9.11 (cubic).", "Measured: highest zone-centre phonon 364.2 cm⁻¹ (far-infrared ellipsometry).", "Measured: refractive index 3.0379 (at 2000 nm, minimum deviation in a prism).", "Measured: refractive index 3.02.", "Measured: refractive index 3.3 (300 K).", "Measured: static permittivity 11.02 (low temperature, from fit to distant pair lines, donor-acceptor pair spectra).", "Measured: static permittivity 11.11.", "Measured: static permittivity 10.7.", "Measured: zone-centre LO phonon 403 cm⁻¹ (zincblende, Raman).", "Measured: zone-centre LO phonon 402 cm⁻¹ (zincblende, single crystal, 20 K, Raman scattering).", "Measured: zone-centre LO phonon 50.2 meV (Raman scattering)."], "structure": {"cell": {"a": 5.451}, "sites": [["Ga", "4a", 0, 0, 0], ["P", "4c", 0.25, 0.25, 0.25]], "relaxed_in": "r²SCAN", "starting_structure": "a measured one from the Crystallography Open Database"}, "ground_state": {"method": "r²SCAN", "program": "dft", "energy_above_hull_meV_per_atom": 0, "magnetic_order": "none"}, "notes_on_the_results": {"notes": ["The ions' part of the static permittivity comes from the vibration at 360 cm⁻¹, whose kinetic energy is 69% P and 31% Ga."]}, "run_times": {"this_property": ["r²SCAN DFPT Γ-point phonons, permittivity and Born charges with their ground state (2 atoms, 7×7×7 k-mesh, 8×8×8 k-mesh for the field's response in a reduced basis): 32 s on 4 vCPUs (Intel Xeon)."]}}